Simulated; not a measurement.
{"material": "amorphous Hf₉₂Ge₈ oxide", "family": "optical oxide films and glasses", "design": {"base": "Hf", "second": "Ge", "second_percent": 8, "third": null, "third_percent": 0, "fourth": null, "fourth_percent": 0}, "nominal_atomic_percent": {"Ge": 2.67, "Hf": 30.67, "O": 66.67}, "method": "One cell of this glass, which learned potentials quenched from the melt and DFT then relaxed. One cell's values scatter about the glass's. Springs kept the hot anions from pairing. So fast a quench leaves more disorder than a real glass has, and the composition may really crystallise or unmix. VASP then calculated the cells in r²SCAN+rVV10 at one k-point, without spin. A cell counts as relaxed if no force is over 0.15 eV/Å. A learned potential proposes how the ions follow a strain or a field, and directions in which it slides are pinned. That can leave one cell's modulus a fifth too high. The moduli are Voigt's averages, an upper bound. Neighbours are counted within 1.32 times the cation's usual distance to its three nearest anions, and their means are over the cations. The mean bond length averages each kind of bond's median. The formation energy is from the elements' crystals and molecules, whose runs had their own cutoff and k-meshes, with no correction. The electrons' responses are plain r²SCAN's. The spectrum is of independent electrons on a finer mesh, with the empty bands raised by HSE06's shift. Tauc's line is fitted where α is 30,000 to 200,000 per cm, and no gap is given where it ends well below the cells' lowest transitions. The index is at 633 nm, from ε∞ in a finite field, with that spectrum's dispersion.", "check_against_measurements": {"summary": "Against measurements on dense films and bulk glasses of oxides and oxynitrides, this method's mean error, and its root-mean-square error in a change, were: density 1% low and 5% (45 cases); Young's modulus 18% low and 21% (29 cases); index 1% high and 3% (34 cases); dielectric constant κ 3% low and 37% (76 cases); Tauc gap 13% low and 23% (31 cases, and 1 with no value). Over amorphous materials of all sorts, they were 1% high and 2% for 50 bond lengths, and 1% high and 13% for 53 coordination numbers. No formation energy or thermal conductivity was compared.", "properties": {"density": {"bar": "met", "least_change_taken_as_resolved": "12%"}, "Young's modulus": {"bar": "missed, with an error in a change of 21% (23% among films), against a bar of 11% and 64% for predicting no change", "least_change_taken_as_resolved": "26%"}, "refractive index": {"bar": "missed, with an error in a change of 4.1% among films, against a bar of 3.5% and 19% for predicting no change", "least_change_taken_as_resolved": "7%"}, "dielectric constant κ": {"bar": "missed, with an error in a change of 37% (45% among films), against a bar of 15% and 90% for predicting no change", "least_change_taken_as_resolved": "57%"}, "Tauc gap": {"bar": "missed, with an error in a change of 23%, against a bar of 9% and 39% for predicting no change", "least_change_taken_as_resolved": "26%"}, "mean bond length": {"bar": "missed, with an error in a change of 2.7% among films, against a bar of 2% and 22% for predicting no change", "least_change_taken_as_resolved": "4%"}, "mean coordination number": {"bar": "missed, with an error in a change of 13% (15% among films), against a bar of 10% and 69% for predicting no change", "least_change_taken_as_resolved": "17%"}}}, "atoms_in_the_cell": {"Ge": 3, "Hf": 31, "O": 68}, "density_g_per_cm3": 9.267, "youngs_modulus_gpa": 148.811, "mean_coordination": 6.412, "mean_bond_length_angstrom": 2.089, "formation_energy_ev_per_atom": -3.571, "static_dielectric_constant": 18.386, "refractive_index": 2.09, "tauc_gap_ev": 5.391, "bulk_modulus_gpa": 138.152, "shear_modulus_gpa": 56.348, "electronic_dielectric_constant": 4.243, "hse06_gap_between_levels_at_gamma_ev": 5.17, "failures": [], "structure_from_the_learned_potential": {"cubic_cell_side_angstrom": 10.739, "positions_angstrom": {"Ge": [[9.424, 10.017, 1.321], [1.419, 8.699, 2.049], [1.677, 2.955, 2.132]], "Hf": [[1.147, 1.083, 7.109], [4.419, 6.861, 5.433], [3.426, 2.343, 9.484], [1.514, 9.712, 9.812], [6.266, 4.542, 8.575], [1.712, 7.582, 7.043], [6.966, 4.605, 5.638], [10.102, 6.075, 5.117], [7.021, 7.794, 7.114], [2.461, 4.171, 6.928], [4.145, 9.727, 8.243], [5.393, 8.605, 2.223], [9.565, 1.533, 9.65], [9.872, 5.71, 1.809], [9.189, 3.115, 3.548], [7.92, 8.182, 4.053], [1.17, 4.587, 10.176], [9.862, 3.835, 7.408], [6.76, 10.554, 9.783], [6.72, 2.754, 1.152], [3.307, 10.167, 4.709], [6.853, 0.98, 3.904], [0.107, 0.334, 4.162], [3.939, 0.597, 1.243], [6.541, 5.883, 0.858], [9.494, 7.659, 9.914], [3.82, 6.655, 9.49], [3.465, 5.903, 2.098], [4.983, 1.634, 6.59], [4.531, 3.196, 3.741], [8.633, 0.218, 6.619]], "O": [[9.69, 1.805, 7.521], [7.629, 1.555, 10.456], [6.758, 3.124, 4.186], [8.479, 7.312, 8.338], [0.516, 4.171, 1.358], [0.914, 2.957, 6.335], [6.152, 9.011, 8.508], [6.206, 3.228, 6.94], [5.521, 1.645, 2.389], [2.262, 9.883, 1.053], [4.25, 4.031, 8.539], [5.963, 5.98, 6.94], [2.123, 9.719, 7.718], [3.196, 8.479, 9.796], [4.787, 7.093, 0.896], [9.542, 7.138, 3.268], [6.858, 0.8, 5.982], [5.442, 0.763, 8.543], [4.904, 2.143, 0.126], [10.034, 3.49, 9.501], [0.003, 8.796, 0.854], [2.961, 1.782, 2.647], [2.664, 5.897, 5.955], [1.355, 9.588, 3.53], [8.29, 9.309, 0.179], [10.577, 10.567, 6.088], [0.415, 8.265, 8.89], [4.812, 1.243, 4.596], [8.259, 9.071, 5.975], [10.688, 6.145, 10.602], [2.149, 5.951, 8.527], [2.923, 8.371, 5.425], [1.906, 0.738, 5.163], [4.175, 7.3, 3.363], [6.074, 8.02, 5.232], [8.069, 1.77, 2.362], [3.764, 3.217, 5.664], [8.98, 3.958, 5.425], [8.992, 1.261, 4.657], [4.459, 10.299, 6.376], [4.028, 7.646, 7.57], [5.339, 4.499, 1.911], [8.121, 6.47, 5.391], [1.697, 7.004, 2.116], [4.083, 9.995, 2.864], [8.393, 6.587, 0.568], [3.255, 0.301, 9.906], [0.307, 7.688, 5.69], [2.764, 4.213, 2.982], [2.923, 5.407, 0.184], [8.462, 10.673, 8.627], [9.425, 9.858, 3.051], [10.481, 4.793, 3.606], [0.298, 2.14, 3.107], [3.121, 1.583, 7.577], [6.796, 9.771, 3.282], [6.852, 7.234, 2.563], [8.087, 4.643, 7.698], [1.741, 3.354, 8.701], [6.926, 4.173, 10.443], [0.221, 5.398, 6.899], [5.836, 6.255, 9.601], [5.196, 5.102, 4.594], [5.502, 10.0, 0.63], [0.609, 0.631, 9.08], [2.141, 2.689, 0.359], [10.152, 0.699, 0.675], [8.321, 4.368, 2.061]]}}, "structure_relaxed_by_dft": {"cubic_cell_side_angstrom": 10.701, "positions_angstrom": {"Ge": [[9.378, 9.997, 1.335], [1.409, 8.647, 2.047], [1.66, 2.926, 2.135]], "Hf": [[1.15, 1.083, 7.096], [4.387, 6.844, 5.406], [3.428, 2.324, 9.451], [1.498, 9.681, 9.79], [6.256, 4.533, 8.535], [1.682, 7.565, 7.021], [6.937, 4.6, 5.599], [10.077, 6.048, 5.088], [6.979, 7.767, 7.087], [2.465, 4.169, 6.913], [4.12, 9.707, 8.216], [5.367, 8.57, 2.209], [9.537, 1.539, 9.617], [9.853, 5.689, 1.791], [9.141, 3.098, 3.532], [7.897, 8.151, 4.036], [1.166, 4.571, 10.131], [9.825, 3.83, 7.369], [6.738, 10.523, 9.758], [6.705, 2.747, 1.152], [3.297, 10.147, 4.688], [6.83, 0.96, 3.893], [0.103, 0.32, 4.173], [3.92, 0.596, 1.244], [6.526, 5.864, 0.856], [9.458, 7.645, 9.882], [3.817, 6.632, 9.455], [3.466, 5.861, 2.086], [4.976, 1.636, 6.57], [4.506, 3.174, 3.72], [8.601, 0.21, 6.611]], "O": [[9.639, 1.81, 7.497], [7.611, 1.559, 10.416], [6.753, 3.108, 4.153], [8.442, 7.301, 8.304], [0.513, 4.144, 1.341], [0.908, 2.96, 6.316], [6.131, 9.003, 8.475], [6.216, 3.215, 6.9], [5.505, 1.636, 2.383], [2.259, 9.84, 1.057], [4.242, 4.012, 8.478], [5.921, 5.956, 6.9], [2.099, 9.693, 7.692], [3.163, 8.443, 9.759], [4.765, 7.064, 0.878], [9.515, 7.107, 3.25], [6.827, 0.793, 5.967], [5.41, 0.786, 8.524], [4.902, 2.14, 0.127], [10.016, 3.499, 9.458], [10.692, 8.765, 0.85], [2.961, 1.766, 2.675], [2.644, 5.884, 5.925], [1.354, 9.563, 3.514], [8.233, 9.284, 0.199], [10.536, 10.52, 6.095], [0.413, 8.229, 8.847], [4.795, 1.228, 4.578], [8.219, 9.038, 5.953], [10.66, 6.129, 10.552], [2.152, 5.915, 8.489], [2.903, 8.357, 5.41], [1.894, 0.745, 5.155], [4.139, 7.285, 3.34], [6.04, 8.001, 5.202], [8.055, 1.732, 2.343], [3.766, 3.209, 5.653], [8.959, 3.959, 5.404], [8.953, 1.256, 4.657], [4.439, 10.268, 6.355], [4.02, 7.626, 7.541], [5.305, 4.48, 1.906], [8.093, 6.448, 5.372], [1.666, 6.942, 2.103], [4.077, 9.96, 2.852], [8.373, 6.562, 0.558], [3.239, 0.293, 9.868], [0.295, 7.682, 5.654], [2.738, 4.194, 2.984], [2.931, 5.365, 0.179], [8.458, 10.625, 8.62], [9.383, 9.809, 3.069], [10.445, 4.757, 3.577], [0.289, 2.112, 3.096], [3.116, 1.558, 7.55], [6.773, 9.728, 3.261], [6.826, 7.191, 2.553], [8.055, 4.66, 7.661], [1.752, 3.325, 8.675], [6.904, 4.162, 10.404], [0.225, 5.401, 6.882], [5.835, 6.248, 9.557], [5.166, 5.085, 4.557], [5.474, 9.96, 0.618], [0.612, 0.647, 9.056], [2.15, 2.639, 0.376], [10.139, 0.696, 0.673], [8.275, 4.345, 2.049]]}}, "run_times": ["melt and quench on the learned potential PET-MAD-S 1.6 (with VASP's single points, to correct its pressure), 6 runs (99 to 102 atoms): 4,153 to 6,294 s each on 4 vCPUs (AMD EPYC, Intel Xeon).", "r²SCAN+rVV10 relaxation in VASP, 6 runs (99 to 102 atoms): 505 to 1,261 s each on 16 vCPUs (AMD EPYC, Intel Xeon).", "r²SCAN response to a field in VASP, 4 runs (99 to 102 atoms): 2,092 to 2,580 s each on 16 vCPUs (AMD EPYC).", "r²SCAN+rVV10 force constants in VASP, 4 runs (99 to 102 atoms): 1,067 to 1,707 s each on 16 vCPUs (AMD EPYC, Intel Xeon).", "r²SCAN+rVV10 elastic constants in VASP, 6 runs (99 to 102 atoms): 1,737 to 2,545 s each on 16 vCPUs (AMD EPYC, Intel Xeon).", "HSE06 levels in VASP, 4 runs (99 to 102 atoms): 299 to 448 s each on 16 vCPUs (AMD EPYC, Intel Xeon).", "r²SCAN optical spectrum in VASP, 4 runs (99 to 102 atoms): 801 to 1,399 s each on 16 vCPUs (AMD EPYC, Intel Xeon)."]}